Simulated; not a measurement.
{"formula": "Gd2Co3Si5", "space_group": "Ibam", "property": "Mössbauer parameters", "of": {"nucleus": "155Gd"}, "method": {"name": "r²SCAN", "program": "dft", "known_error": "In our tests its isomer shifts missed 17 measured ones by 0.02 mm/s on average, of a range of 0.7."}, "notes": ["The parameters are for atoms at rest. Velocities are for the γ ray of 86.5 keV. The coupling is eQVzz, for the ground level's tabulated quadrupole moment Q of +1270 mb (Stone, IAEA, INDC(NDS)-0833, 2021).", "The isomer shift is against a source in SmPd₃, from the density at the nucleus by a straight line that is fitted to the measured shifts of 17 sites. Thirteen of those sites are in closely related silicides, and none is in an oxide. In our tests on three metals, Vzz was 0.4 to 1.6 times the measured one.", "Spin–orbit coupling is left out, which can move the gradients at and beside Gd. In our tests it moved some heavy elements' by next to nothing, and Bi's in Bi₂Se₃ by over half.", "The gradients are those of the magnetic state, whose order, uneven filling of the orbitals or slight distortion can give a site a gradient or an asymmetry that the structure's symmetry forbids.", "The remaining notes are on the crystal's structure and ground state.", "r²SCAN puts the magnetic metals Cr, Fe and Co too low in energy beside many of their compounds, so one that has been made can seem unstable, most of all where that element is among its competing phases.", "r²SCAN can give a metal moments that are too large, or that the real one lacks, and can choose the wrong order."], "caution": "The crystal's structure or ground state is in some doubt; see the notes after the results.", "structure": {"cell": {"a": 9.497, "b": 11.284, "c": 5.545}, "sites": [["Gd", "8j", 0.2345, 0.3669, 0], ["Co", "4a", 0, 0, 0.25], ["Co", "8j", 0.1088, 0.6374, 0], ["Si", "4b", 0.5, 0, 0.25], ["Si", "8g", 0, 0.2286, 0.25], ["Si", "8j", 0.1553, 0.1009, 0]], "relaxed_in": "r²SCAN", "starting_structure": "a calculated one from the Open Quantum Materials Database"}, "values": {"sites": {"Gd": {"isomer_shift_mm_per_s": 0.52, "quadrupole_coupling_mm_per_s": 1.54, "Vzz_1e21_V_per_m2": 3.51, "asymmetry": 0.12, "Vzz_axis": "at 50° to its shortest bond (to Si)"}}}, "ground_state": {"method": "r²SCAN", "program": "dft", "energy_above_hull_meV_per_atom": 6, "magnetic_order": "antiferromagnetic", "kind_of_order_is_decided_in_this_method": false}, "notes_on_the_results": {"notes": ["No hyperfine field is given, since in our tests at Eu and Gd its contact part was 3 to 8 times the whole measured field.", "The remaining notes are on the crystal's structure and ground state.", "The crystal lies 6 meV per atom above another structure of this formula, one built by analogy with a form of Tb₂Co₃Si₅, in space group C2/c.", "The magnetic order is undecided, since the lowest states are too close to rank with confidence."]}, "run_times": {"this_property": ["r²SCAN single point with electric field gradients, 2 runs (40 atoms, spin-polarised): 2.7 min (96 k-points) and 3.5 min (168 k-points) on 16 vCPUs (AMD EPYC)."]}}